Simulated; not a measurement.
{"formula": "YZr2Rh", "space_group": "Immm", "property": "orbital make-up of the electronic states", "method": {"name": "r²SCAN, with Löwdin's projections of the states", "program": "our DFT code", "known_error": "In our tests on 61 crystals, our DFT code and VASP agreed within 0.05 eV on a centre and 1 point on a share nine times in ten, but another choice of orbitals often changes a share by 10 to 60% of itself, and typically moves a centre by 0.1 eV, or by 0.3 for an early metal's d and 0.7 for a metal's p."}, "notes": ["Our DFT code projects the states on free atoms' orbitals, made orthogonal by Löwdin's method, and our own script averages over energy, so counts and shares are approximate.", "A shell's centre is the mean energy of the middle 80% of its filled states, over all its element's atoms, and its marks are the means around their 10% and 90% points. Its count includes its share of the bonds, so a formally empty shell has one too.", "Energies are from the Fermi level, and states are counted down to −12 eV, or −17 for Y 4d and Zr 4d. A shell may have gaps between its marks, so its centre is a mean and needn't be a level. Weight in a distant band can pull a mark far out, and the centre too.", "Densities of states are of both spins, and are converged to about 5%, except beside narrow peaks and in dips. Those at the Fermi level are averaged over about 0.1 eV, so beside a steep edge they take in its tail.", "The rest of the states lies in shells that aren't named, such as most elements' outer s, or in no orbital, as between the atoms. Most metals' empty p shells aren't projected on, so their neighbours' counts and shares take in part of that weight.", "The d shell of Y is wide enough to take in part of the neighbours' states, so its weight in the filled states and at the Fermi level can be too high."], "structure": {"cell": {"a": 3.405, "b": 5.041, "c": 10.32}, "sites": [["Y", "2a", 0, 0, 0], ["Zr", "4j", 0.5, 0, 0.2888], ["Rh", "2c", 0.5, 0.5, 0]], "relaxed_in": "r²SCAN", "starting_structure": "a calculated one from the Alexandria database"}, "values": {"filled_shells": {"Y 4d": {"electrons_per_atom": 2.1, "centre_eV": -2.03, "lower_mark_eV": -3.7, "upper_mark_eV": -0.5}, "Zr 4d": {"electrons_per_atom": 3.0, "centre_eV": -1.77, "lower_mark_eV": -3.6, "upper_mark_eV": -0.4}, "Rh 4d": {"electrons_per_atom": 8.3, "centre_eV": -3.06, "lower_mark_eV": -3.8, "upper_mark_eV": -1.8}}, "states_at_the_fermi_level_per_eV_per_atom": 0.72, "mean_states_per_eV_per_atom_in_ranges_from_the_fermi_level": {"−1.5 to 0 eV": 0.81, "−0.3 to 0 eV": 0.73, "0 to 0.3 eV": 0.97, "0 to 1.5 eV": 1.13}, "shares_at_the_fermi_level_percent": {"Zr 4d": 58, "Y 4d": 14, "Rh 4d": 12, "the rest": 15}, "states_at_the_fermi_level_per_eV_per_atom_of_its_element": {"Y 4d": 0.4, "Zr 4d": 0.84, "Rh 4d": 0.35}}, "ground_state": {"method": "r²SCAN", "program": "our DFT code", "energy_above_hull_meV_per_atom": 106, "magnetic_order": "none"}, "notes_on_the_results": {"notes": ["Within 1.5 eV of the Fermi level the density of states, per eV and atom and averaged over about 0.1 eV, is highest (1.62) at +0.70 eV. It stays above half of that from +0.12 to +1.08 eV. Within 1.5 eV of the Fermi level it is lowest (0.64) at −1.00 eV."]}, "run_times": {"this_property": ["Our DFT code, r²SCAN single point with density of states (4 atoms, 11×11×11 k-mesh, 20×20×20 k-mesh for the density of states): 19 s on 16 vCPUs (AMD EPYC)."]}}